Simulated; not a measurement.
{"formula": "KCu2(SO4)2(OH)2", "space_group": "C2/m", "property": "band gap", "method": {"name": "HSE06, without phonons or spin–orbit coupling", "program": "dft", "known_error": "In our tests on nine magnetic oxides of copper, HSE06's gap was always wider than the measured one, by 1.4 eV on average."}, "notes": ["The least direct gap is taken within one spin.", "Coordinates of k are in the reciprocal axes of the conventional cell.", "The remaining notes are on the crystal's structure and ground state.", "r²SCAN can choose the wrong magnetic order, or give one to a crystal that really has none."], "caution": "The crystal's structure or ground state is in some doubt; see the notes after the results.", "structure": {"cell": {"a": 9.192, "b": 6.201, "c": 7.852, "beta": 119.89}, "sites": [["K", "2a", 0, 0, 0], ["Cu", "4f", 0.25, 0.25, 0.5], ["H", "4i", 0.206, 0, 0.6952], ["S", "4i", 0.425, 0, 0.2126], ["O", "4i", 0.1687, 0, 0.5553], ["O", "4i", 0.3182, 0, 0.0007], ["O", "4i", 0.327, 0, 0.3138], ["O", "8j", 0.0342, 0.3013, 0.2697]], "relaxed_in": "r²SCAN", "starting_structure": "a calculated one from the Materials Project"}, "values": {"band_gap_eV": 2.12, "gap_type": "indirect", "valence_top_at": "zone-boundary point k = (1, 0, −0.5)", "conduction_bottom_at": "zone-boundary point k = (0.5, 0.5, 0)", "least_direct_gap_eV": 2.21, "least_direct_gap_at": "zone-boundary point k = (0.5, 0.5, −0.5)", "sizes_of_the_largest_moments_within_atomic_spheres_μB": {"Cu": 0.76}}, "ground_state": {"method": "r²SCAN", "program": "dft", "energy_above_hull_meV_per_atom": 32, "band_gap_eV": 0.61, "magnetic_order": "ferromagnetic", "kind_of_order_is_decided_in_this_method": false}, "notes_on_the_results": {"notes": ["Both edges belong to the majority spin.", "The remaining notes are on the crystal's structure and ground state.", "The magnetic order is undecided, since an order that lay near or below parallel spins in rougher runs has no final run on this structure.", "A distortion to a lower symmetry strains the crystal by up to 2.0% and shifts atoms by up to 0.08 Å, which is averaged out in the structure that is given."]}, "run_times": {"this_property": ["HSE06 single point with band energies (17 atoms, 48 k-points, bands at 7 k-points, spin-polarised): 1.9 min on 16 vCPUs (Intel Xeon).", "PBEsol+U single point (17 atoms, 18 k-points, spin-polarised): 13 s on 4 vCPUs (Intel Xeon).", "PBEsol+U single point (17 atoms, 18 k-points, spin-polarised): 9 s on 16 vCPUs (Intel Xeon).", "PBEsol+U search for the lowest filling of the orbitals (17 atoms, 18 k-points, spin-polarised, light settings): 21 s on 4 vCPUs (Intel Xeon).", "HSE06 single point with band energies (17 atoms, 48 k-points, bands at 7 k-points, spin-polarised): 16 min on 16 vCPUs (Intel Xeon).", "Together these used 5.0 vCPU-hours."]}}